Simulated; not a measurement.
{"formula": "Ca2Zn3Ge", "space_group": "Fmmm", "property": "electric field gradients and quadrupole couplings", "method": {"name": "r²SCAN", "program": "dft", "known_error": "In our tests on 74 crystals, 83 quadrupole couplings of various elements lay typically 10% from the measured ones, and within 25% four times in five, though small ones can be far off."}, "notes": ["The gradients are for atoms at rest. Vzz is the tensor's principal value of largest size. A coupling is the size of eQVzz/h, for the isotope's tabulated quadrupole moment Q (Stone, IAEA, INDC(NDS)-0833, 2021). A site's number counts its element's sites in the structure's order."], "caution": "Some of these results are doubtful; see the notes after them.", "structure": {"cell": {"a": 7.388, "b": 8.883, "c": 15.312}, "sites": [["Ca", "8f", 0.25, 0.25, 0.25], ["Ca", "8g", 0.2454, 0, 0], ["Zn", "8i", 0, 0, 0.1669], ["Zn", "16m", 0, 0.2487, 0.4172], ["Ge", "8i", 0, 0, 0.3353]], "relaxed_in": "r²SCAN", "starting_structure": "a calculated one from the Alexandria database"}, "values": {"sites": {"Ca1": {"Vzz_1e21_V_per_m2": 0.16, "asymmetry": 0.66, "isotope": "43Ca", "quadrupole_coupling_size_MHz": 0.158, "highest_NQR_line_MHz": 0.032}, "Ca2": {"Vzz_1e21_V_per_m2": -0.33, "asymmetry": 0.58, "isotope": "43Ca", "quadrupole_coupling_size_MHz": 0.322, "highest_NQR_line_MHz": 0.067}, "Zn1": {"Vzz_1e21_V_per_m2": 11.1, "asymmetry": 0.32, "Vzz_axis": "along a", "isotope": "67Zn", "quadrupole_coupling_size_MHz": 32.7, "highest_NQR_line_MHz": 9.61}, "Zn2": {"Vzz_1e21_V_per_m2": 9.51, "asymmetry": 0.32, "Vzz_axis": "along a", "isotope": "67Zn", "quadrupole_coupling_size_MHz": 28.1, "highest_NQR_line_MHz": 8.25}, "Ge": {"Vzz_1e21_V_per_m2": 3.8, "asymmetry": 0.08, "isotope": "73Ge", "quadrupole_coupling_size_MHz": 18.0, "highest_NQR_line_MHz": 3.0}}}, "ground_state": {"method": "r²SCAN", "program": "dft", "energy_above_hull_meV_per_atom": 32, "magnetic_order": "none"}, "notes_on_the_results": {"notes": ["At Ca1, Ca2 and Ge, a coarser mesh of k-points may change the gradient by up to a quarter, or by 0.04 × 10²¹ V/m² where it is small.", "The remaining notes are on the crystal's structure and ground state.", "Another structure of this formula, one from OQMD in space group Pmc2_1, lies 17 meV per atom below the crystal."]}, "run_times": {"this_property": ["r²SCAN single point with electric field gradients, 2 runs (12 atoms): 9 s (384 k-points) and 30 s (720 k-points) on 16 vCPUs."]}}